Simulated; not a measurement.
{"formula": "Na4GeO4", "space_group": "P-1", "property": "effective masses", "method": {"name": "r²SCAN without spin–orbit coupling or phonons, as the bare bands' conductivity masses, averaged over each edge's carriers at 300 K", "program": "The DFT code and BoltzTraP2 26.3.1", "known_error": "We have no test on bands as narrow as its holes', whose masses depend strongly on the functional, and whose real carriers often hop as small polarons, while in our tests the electrons' masses of 12 semiconductors were 8% off HSE06's."}, "notes": ["A carrier's mass is the harmonic mean over directions.", "The distance to the next band is the least at one k-point, among the states within 0.1 eV of the edge.", "Coordinates of k are in the reciprocal axes of the conventional cell.", "The remaining notes are on the crystal's structure and ground state.", "The gap in r²SCAN is typically 20 to 30% too narrow, by our tests."], "values": {"electron_mass_mₑ": 0.43, "electron_masses_by_direction_mₑ": {"at 27° from [11−1]": 0.44, "across that direction": 0.43}, "electron_density_of_states_mass_mₑ": 0.43, "effective_density_of_conduction_states_at_300_K_per_cm3": 7e+18, "conduction_bottom_at": "Γ", "distance_to_the_next_conduction_band_eV": 2.16, "hole_mass_mₑ": 17, "hole_masses_by_direction_mₑ": {"at 16° from [11−1]": 12, "at 4° from [101]": 18, "at 29° from [1−10]": 27}, "hole_density_of_states_mass_mₑ": 20, "effective_density_of_valence_states_at_300_K_per_cm3": 2.2e+21, "valence_top_at": "near k = (0.52, 0.4, −0.18)", "distance_to_the_next_valence_band_eV": 0.0}, "structure": {"cell": {"a": 5.664, "b": 5.673, "c": 8.563, "alpha": 81.3, "beta": 71.41, "gamma": 68.08}, "sites": [["Na", "2i", 0.0197, 0.2661, 0.4353], ["Na", "2i", 0.1065, 0.7288, 0.1792], ["Na", "2i", 0.2593, 0.2432, 0.013], ["Na", "2i", 0.4483, 0.2399, 0.6038], ["Ge", "2i", 0.343, 0.721, 0.755], ["O", "2i", 0.1401, 0.5305, 0.8047], ["O", "2i", 0.2042, 0.9741, 0.6239], ["O", "2i", 0.3373, 0.4702, 0.3613], ["O", "2i", 0.3518, 0.846, 0.9273]], "relaxed_in": "r²SCAN", "starting_structure": "a calculated one from the Materials Project"}, "ground_state": {"method": "r²SCAN", "program": "dft", "energy_above_hull_meV_per_atom": 0, "magnetic_order": "none"}, "run_times": {"this_property": ["r²SCAN single point with band energies, 5 runs (18 atoms, 48 k-points): from 9 s (bands at 141 k-points) to 19 s (bands at 320 k-points) on 16 vCPUs (AMD EPYC), summing to 63 s.", "r²SCAN single point with band energies (18 atoms, 48 k-points, bands at 1 k-point): 11 s on 4 vCPUs (AMD EPYC).", "BoltzTraP2, band interpolation and Boltzmann transport (18 atoms, 10 bands, 623 irreducible k-points): 13 s on 4 vCPUs (AMD EPYC).", "Together these used 18 vCPU-minutes."]}}